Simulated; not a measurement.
{"stack_from_the_bottom_up": "MoSi2(110) | about 7.5 S atoms per nm² | MoSi2(110)", "subject": "The electrical resistance and the adhesion of a join that holds foreign atoms, such as an etch, a precursor or the air leaves, as at the floor of a via in a chip's wiring.", "series": ["Conductors on both sides of about 7.5 S atoms per nm² (what changes is the conductor)", "About 7.5 foreign atoms per nm² between two crystals of MoSi2(110) (what changes is their element)"], "method": {"structure": "Plane-wave PAW r²SCAN in our DFT code, at 0 K, with a smooth cutoff centred on 450 eV and no spin–orbit coupling. The slab has 125 atoms and 71 Å², with vacuum beyond it and a dipole correction. Its crystals share one plane lattice, at which each bulk was relaxed along the normal. Each lead's outer planes keep that bulk's spacing, and the upper ones move as one block. The rest was relaxed with 12 k-points in the plane and 0.2 eV of Gaussian smearing, without spin.", "search": "The learned potentials PET-MAD-XS and PET-MAD proposed forms, in 720 relaxations and short anneals. Those varied each crystal's translation and twin, the foreign atoms' places, those of a compound's unlike atoms, and the number of each lead's atoms at its face (by whole formula units), which come from or go to its bulk. 4 of 4 independent searches ended within 0.01 J/m² of PET-MAD's lowest. r²SCAN relaxed 14 forms, and the lowest that kept both leads' crystals whole is given. The faces, their orientation and the repeat were chosen, and the foreign atoms were kept at the join and from forming a gas's molecules, so their loss wasn't tried.", "resistance": "Landauer transmission at zero bias between two semi-infinite perfect crystals, from plane-wave PAW DFT in our DFT code, in r²SCAN, PBEsol and LAK (the meta-GGA of Lebeda, Aschebrock and Kümmel), all on one structure. The junction's potential comes from a slab of 245 atoms, with about 15 Å or more of each crystal, k-points that span 38 Å or more, a Gaussian smearing of 0.1 eV and no search for lower electronic states. Each crystal's potential comes from a bulk run of its own. The plane waves fade out smoothly around 450 eV in r²SCAN, 300 eV in PBEsol and 570 eV in LAK. The conductance per area, G, is averaged over the electrons' energies at 300 K, with the atoms at rest, and is summed over 74 inequivalent k-points in r²SCAN, on a fixed mesh of 12×12. With G₁ and G₂ the perfect crystals' ballistic conductances, the specific resistance is 1/G − (1/G₁ + 1/G₂)/2, a formula that takes the arriving electrons' directions to be randomised. 1 fΩ m² is 10⁻¹⁵ Ω m².", "adhesion": "The work of separation is the least that was found for a cut at the join, with the foreign atoms free to take any place on either face, so a fast crack may need more. The leads' atoms only relax after each such move, though that can rebuild a face. None comes from or goes to the bulk on parting, so the faces keep any vacancies of the join. The potentials relaxed 690 partings, and r²SCAN their best 6. Those came from two independent searches, whose works agreed within 0.01 J/m². They tried other places for the foreign atoms only in cuts that ran among them or within about a plane of the nearest, though then from any depth, and only relaxed the other cuts. Each half keeps the stack's plane lattice, and was shaken and relaxed by r²SCAN, with no other search for reconstructions. The energies are single points with 28 k-points and 0.15 eV of smearing, extrapolated to none, each with a search for lower electronic states, which tries other magnetic orders in r²SCAN only. PBEsol and RPBE use r²SCAN's structures, scaled evenly to their own mean volume of the two leads."}, "checks_and_errors": {"resistance": "This method missed its lab check. On sharp joins of 27 pairs of elemental metals, the main method differed from the resistances measured in cold, mostly sputtered multilayers by a factor of 1.8 on average, with 16 too high, and several off by over threefold. A magnet counted by a quarter of the sum of its two spins' resistances. Without the 4 pairs that mix most in those samples the mean factor was 1.6. Where two pairs' measurements differ by over 75%, it ordered them rightly 83% of the time. Through a layer of h-BN it was many orders of magnitude under the one measurement, whose transferred sheet may not have been in clean contact. We found no usable measurement for a conducting liner, a residue or a compound's join. As a second code, SIESTA with TBtrans repeated 88 of our smaller junctions in PBEsol, on the same structures and by the same formula. Of those, 53 had a liner or residue, and 81 were drawn at random. It gave no result on 2 more. It hadn't finished 2 more. Our DFT code's whole resistance differed from SIESTA's by a median 1.9%, and by at most 17%.", "adhesion": "Works of adhesion missed our lab check, on 12 similar pairs, nearly all with Cu. Clean cells at 0 K differed from the measurements, most of which were made hot, by 99% of their size on average (10 too high).", "our_tests_of_these_stacks": "In 12 stacks, longer leads with refined k-points moved the resistance by under 4%, but by 9% through graphene. In eight, denser k-points moved the work by under 1%. The structure is far less sure. Nearly tied forms have differed twofold in resistance. In ten such joins a repeat of 1.6 to 2 times the area, with nearly the same amount, changed the resistance by a median 11% and by up to 33%. It changed the work by a median 11% and by up to 43%, except that the weakest join's doubled. Those changes include any misses of the searches. In 12 drawn at random, a search of twice the effort from another seed ended over 0.01 J/m² lower twice and higher twice, by up to 0.09 J/m² (about 4% of a typical work). ", "limits": "A join with foreign atoms is in the lowest form that was found with the conductors' faces free to rearrange, and not as a process would leave it. Leads of one conductor are aligned or twinned, so their clean join has no ordinary grain boundary and little or no resistance, whereas two conductors' has its own. The repeat is too small for wide islands. Semilocal functionals can make an oxide or a halide conduct too well."}, "layers_in_r²SCAN": {"lower MoSi2": {"crystal": "C11b", "surface_cells": 4, "principal_strains_in_the_plane_percent": [0.0, 0.0], "strain_along_the_normal_percent": 0.0}, "S": {"atoms": {"S": 5}, "atoms_per_nm2": 7.1, "range_of_their_heights_A": 0.77}, "upper MoSi2": {"crystal": "C11b", "surface_cells": 4, "principal_strains_in_the_plane_percent": [0.0, 0.0], "strain_along_the_normal_percent": 0.0, "least_angle_between_its_closest_rows_and_those_of_the_crystal_below_deg": 0}, "the_conductor's_atoms_at_the_join_beyond_two_perfect_faces": 0}, "resistance": {"by_method": {"r²SCAN": {"specific_resistance_fOhm_m2": 9.61, "conductance_per_fOhm_m2": 0.05399, "perfect_crystal's_ballistic_conductance_per_fOhm_m2": 0.112, "percent_of_channels_reflected": 51.9, "change_in_the_resistance_on_every_other_k_point_percent": 1.5}, "PBEsol": {"specific_resistance_fOhm_m2": 9.13, "conductance_per_fOhm_m2": 0.05754, "perfect_crystal's_ballistic_conductance_per_fOhm_m2": 0.121, "percent_of_channels_reflected": 52.6, "program's_estimate_of_the_k_sum's_error_in_the_conductance_percent": 1.0}, "LAK": {"specific_resistance_fOhm_m2": 10.9, "conductance_per_fOhm_m2": 0.04874, "perfect_crystal's_ballistic_conductance_per_fOhm_m2": 0.104, "percent_of_channels_reflected": 53.2, "program's_estimate_of_the_k_sum's_error_in_the_conductance_percent": 0.9}}, "range_across_methods_as_percent_of_their_mean": 18.0, "what_it_adds_to_a_via_of_10_by_10_nm_in_r²SCAN_ohm": 96.1}, "adhesion": {"the weakest cut": {"work_of_separation_J_m2": {"r²SCAN": 0.41, "PBEsol": 0.69, "RPBE": 0.09}, "S_atoms_on_each_half": {"lower": 2, "upper": 3}, "outer_layers_of_each_relaxed_half_ending_at_its_face": {"lower": "8 Si + 4 Mo / 8 Si + 4 Mo / 2 S", "upper": "8 Si + 4 Mo / 8 Si + 4 Mo / 3 S"}, "work_functions_of_the_parted_faces_in_r²SCAN_eV": {"lower half": 4.49, "upper half": 4.67}}}, "other_low_forms": [{"r²SCAN_energy_over_the_given_form_J_m2": 0.058, "r²SCAN_specific_resistance_fOhm_m2": 19.8, "doubts": ["Some of these results are doubtful; see the notes after them."], "notes_on_the_results": {"doubts": ["In r²SCAN: a crystal has few channels. "]}}], "with_copper_for_comparison": {"Cu(111) | about 7.5 S atoms per nm² | Cu(111)": {"specific_resistance_fOhm_m2": {"r²SCAN": 0.894, "PBEsol": 0.839, "LAK": 0.945}, "work_of_separation_J_m2": {"r²SCAN": 1.08, "PBEsol": 1.36, "RPBE": 0.44}, "notes": ["On parting, 6 Cu of the leads moved by over 1 Å (up to 2.5), and the work includes whatever that rebuilding gains."]}}, "bonds_and_charges_in_r²SCAN": {"S": {"its_atoms": {"S": {"atoms": 5, "mean_bader_charge_e": -1.23}}, "their_neighbours": {"S-Si": {"shortest_A": 2.22, "within_2.59_A": {"for_each_atom": 2.0, "mean_A": 2.27}}, "S-S": {"shortest_A": 3.09}, "S-Mo": {"shortest_A": 2.44, "within_3.0_A": {"for_each_atom": 2.2, "mean_A": 2.58}}}, "the_leads'_atoms_that_it_touches_beyond_that_range": {"Si": {"atoms": 10, "mean_bader_charge_e": 0.39}, "Mo": {"atoms": 8, "mean_bader_charge_e": 0.32}}}, "the leads' deeper relaxed planes": {"lower MoSi2": {"Si": {"atoms": 16, "mean_bader_charge_e": -0.08}, "Mo": {"atoms": 8, "mean_bader_charge_e": 0.16}}, "upper MoSi2": {"Mo": {"atoms": 8, "mean_bader_charge_e": 0.16}, "Si": {"atoms": 16, "mean_bader_charge_e": -0.07}}}, "net_bader_charge_e_per_nm2": {"S": -8.7}}, "notes": ["From the bottom up, the repeat's layers of atoms around the S are 8 Si + 4 Mo / 8 Si + 4 Mo / 5 S (over 0.8 Å) / 8 Si + 4 Mo / 8 Si + 4 Mo, with 2.2, 2.2, 2.0 and 2.2 Å between their mean heights. One plane there is crossed by no bond of under 3.0 Å between the leads' atoms.", "A small or negative work, as in RPBE, is unsure, since these methods have no long-range dispersion and only r²SCAN relaxed the gap.", "In r²SCAN, PBEsol and LAK: a crystal has few channels. "], "structure": {"about": "The relaxed slab. Its first 24 atoms and its next 24 are perfect crystal, which the lower and the upper lead continue.", "cell_A": [[9.0347, 0.0, 0.0], [4.4961, 7.8366, 0.0], [0.0, 0.0, 37.0]], "atoms_A": [["Si", 2.268, 1.314, 8.764], ["Si", 9.034, 5.232, 8.764], ["Si", 6.786, 1.314, 8.764], ["Si", 4.516, 5.232, 8.764], ["Si", 9.014, 2.604, 8.764], ["Si", 6.745, 6.523, 8.764], ["Si", 4.497, 2.604, 8.764], ["Si", 11.262, 6.523, 8.764], ["Mo", 0.0, 0.0, 8.764], ["Mo", 6.765, 3.918, 8.764], ["Mo", 4.517, 0.0, 8.764], ["Mo", 2.248, 3.918, 8.764], ["Si", 10.168, 3.273, 6.5], ["Si", 7.899, 7.191, 6.5], ["Si", 5.651, 3.273, 6.5], ["Si", 12.417, 7.191, 6.5], ["Si", 7.88, 4.564, 6.5], ["Si", 1.114, 0.645, 6.5], ["Si", 3.362, 4.564, 6.5], ["Si", 5.632, 0.645, 6.5], ["Mo", 7.9, 1.959, 6.5], ["Mo", 5.631, 5.877, 6.5], ["Mo", 3.383, 1.959, 6.5], ["Mo", 10.148, 5.877, 6.5], ["Mo", 3.52, 1.713, 26.464], ["Mo", 10.285, 5.631, 26.464], ["Mo", 8.037, 1.713, 26.464], ["Mo", 5.768, 5.631, 26.464], ["Si", 3.499, 4.318, 26.464], ["Si", 5.769, 0.399, 26.464], ["Si", 8.017, 4.318, 26.464], ["Si", 1.251, 0.399, 26.464], ["Si", 5.788, 3.027, 26.464], ["Si", 12.554, 6.945, 26.464], ["Si", 10.306, 3.027, 26.464], ["Si", 8.036, 6.945, 26.464], ["Mo", 9.15, 7.591, 28.728], ["Mo", 2.385, 3.672, 28.728], ["Mo", 4.633, 7.591, 28.728], ["Mo", 6.902, 3.672, 28.728], ["Si", 4.634, 2.358, 28.728], ["Si", 11.399, 6.277, 28.728], ["Si", 9.151, 2.358, 28.728], ["Si", 6.882, 6.277, 28.728], ["Si", 6.923, 1.068, 28.728], ["Si", 4.654, 4.986, 28.728], ["Si", 2.406, 1.068, 28.728], ["Si", 9.171, 4.986, 28.728], ["Si", 10.176, 3.256, 15.55], ["Si", 7.903, 7.224, 15.527], ["Si", 5.546, 3.266, 15.562], ["Si", 12.38, 7.133, 15.604], ["Si", 7.946, 4.652, 15.536], ["Si", 1.153, 0.67, 15.45], ["Si", 3.326, 4.568, 15.528], ["Si", 5.614, 0.63, 15.494], ["Mo", 7.939, 1.919, 15.543], ["Mo", 5.601, 5.948, 15.499], ["Mo", 3.389, 1.965, 15.486], ["Mo", 10.132, 5.878, 15.492], ["Si", 9.039, 5.231, 13.27], ["Si", 2.264, 1.317, 13.273], ["Si", 4.503, 5.244, 13.312], ["Si", 6.804, 1.312, 13.328], ["Si", 6.745, 6.535, 13.306], ["Si", 9.022, 2.596, 13.322], ["Si", 11.263, 6.532, 13.293], ["Si", 4.499, 2.605, 13.274], ["Mo", 6.764, 3.924, 13.351], ["Mo", 0.001, -0.006, 13.258], ["Mo", 2.245, 3.918, 13.281], ["Mo", 4.518, 0.003, 13.272], ["Si", 7.893, 7.19, 11.018], ["Si", 10.162, 3.27, 11.023], ["Si", 12.416, 7.191, 11.021], ["Si", 5.653, 3.276, 11.031], ["Si", 1.112, 0.644, 11.031], ["Si", 7.876, 4.564, 11.03], ["Si", 5.64, 0.651, 11.027], ["Si", 3.366, 4.568, 11.026], ["Mo", 5.635, 5.867, 11.024], ["Mo", 7.894, 1.971, 11.029], ["Mo", 10.147, 5.878, 11.025], ["Mo", 3.384, 1.962, 11.023], ["Mo", 9.155, 7.565, 19.746], ["Mo", 2.398, 3.671, 19.732], ["Mo", 4.611, 7.63, 19.71], ["Mo", 6.947, 3.604, 19.735], ["Si", 4.728, 2.375, 19.756], ["Si", 11.488, 6.3, 19.8], ["Si", 9.191, 2.362, 19.755], ["Si", 6.973, 6.272, 19.66], ["Si", 6.873, 1.052, 19.603], ["Si", 4.618, 4.913, 19.62], ["Si", 2.318, 1.001, 19.736], ["Si", 9.1, 4.905, 19.763], ["Mo", 10.284, 5.634, 21.937], ["Mo", 3.513, 1.715, 21.925], ["Mo", 5.771, 5.624, 21.883], ["Mo", 8.033, 1.723, 21.968], ["Si", 5.766, 0.394, 21.913], ["Si", 3.492, 4.318, 21.921], ["Si", 1.236, 0.408, 21.956], ["Si", 8.012, 4.309, 21.973], ["Si", 12.57, 6.97, 21.954], ["Si", 5.799, 3.019, 21.961], ["Si", 8.041, 6.956, 21.927], ["Si", 10.314, 3.032, 21.924], ["Mo", 2.389, 3.673, 24.203], ["Mo", 9.15, 7.59, 24.201], ["Mo", 6.895, 3.68, 24.205], ["Mo", 4.639, 7.58, 24.201], ["Si", 11.4, 6.276, 24.201], ["Si", 4.631, 2.356, 24.2], ["Si", 6.883, 6.276, 24.197], ["Si", 9.152, 2.359, 24.197], ["Si", 4.653, 4.984, 24.198], ["Si", 6.919, 1.066, 24.21], ["Si", 9.174, 4.987, 24.209], ["Si", 2.408, 1.068, 24.203], ["S", 7.044, 3.512, 17.249], ["S", 10.185, 5.753, 18.016], ["S", 3.412, 1.904, 17.998], ["S", 7.884, 0.483, 17.603], ["S", 5.542, 6.124, 17.936]]}, "run_times": ["r²SCAN relaxation of a bulk crystal, in our DFT code (3 atoms): 11 s on 16 vCPUs (AMD EPYC).", "r²SCAN relaxation of the bulk crystals on their common plane lattice, in our DFT code (3 atoms): 27 s on 16 vCPUs (AMD EPYC).", "search for the stack's forms with the learned potentials PET-MAD-XS and PET-MAD, 4 runs (125 atoms): 1,025 to 1,960 s each on 16 vCPUs (AMD EPYC, Intel Xeon).", "r²SCAN relaxation of the stack, in our DFT code, 14 runs (122 to 131 atoms): 193 to 1,088 s each on 16 vCPUs (AMD EPYC, Intel Xeon).", "r²SCAN single point of a strained bulk crystal, in our DFT code (3 atoms): 40 s on 16 vCPUs (AMD EPYC).", "r²SCAN single point, in our DFT code, 2 runs (125 atoms): 41 to 44 s each on one H100.", "search for the weakest cut with the learned potentials PET-MAD-XS and PET-MAD, 2 runs (125 atoms): 192 to 240 s each on 16 vCPUs (AMD EPYC, Intel Xeon).", "r²SCAN relaxation of one of the parted halves, in our DFT code, 12 runs (61 to 64 atoms): 39 to 122 s each on 16 vCPUs (AMD EPYC, Intel Xeon).", "r²SCAN single point, in our DFT code, 2 runs (62 to 63 atoms): 1,903 to 4,634 s each on 16 vCPUs (Intel Xeon).", "PBEsol relaxation of a bulk crystal, in our DFT code (3 atoms): 13 s on 16 vCPUs (AMD EPYC).", "PBEsol single point, in our DFT code, 2 runs (62 to 63 atoms): 218 to 649 s each on 16 vCPUs (AMD EPYC, Intel Xeon).", "RPBE relaxation of a bulk crystal, in our DFT code (3 atoms): 14 s on 16 vCPUs (AMD EPYC).", "RPBE single point, in our DFT code, 2 runs (62 to 63 atoms): 208 to 661 s each on 16 vCPUs (AMD EPYC, Intel Xeon).", "PBEsol single point, in our DFT code (125 atoms): 23 s on one H100.", "RPBE single point, in our DFT code (125 atoms): 25 s on one H100.", "r²SCAN transmission in our DFT code, 3 runs (245 atoms): 75 to 440 s each on one H100.", "PBEsol transmission in our DFT code, 2 runs (245 atoms): 57 to 245 s each on one H100.", "LAK transmission in our DFT code, 2 runs (245 atoms): 121 to 552 s each on one H100."]}